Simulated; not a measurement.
{"film": "amorphous Ga–Zn oxide (Ga:Zn = 1:5)", "defect": "one N in place of an O", "series": "N atoms in place of O in amorphous Ga–Zn oxide (Ga:Zn = 1:5), from site to site", "method": "Plane-wave PAW DFT in our DFT code, at the one k-point (¼, ¼, ¼) and at the film's own fixed lattice. r²SCAN found the structures, with the middle of a smooth cutoff at 330 eV in the searches and then at 540 eV. HSE06, DD-PBE0 and HISS are single points at those structures, at 510 eV. DD-PBE0 has 1/ε∞ = 0.288 of exact exchange, by the film's calculated ε∞, and HISS is a double range-separated hybrid. An even number of electrons was relaxed without spin, and then tested for a lower magnetic state in r²SCAN, but not in the hybrids. \"HSE06, relaxed\" is no single point, but has each structure converged again in HSE06. At each charge DFT relaxed starting structures about the site. Where a first round of those gave a form of the wanted sort, with an even number of electrons, a learned potential proposed more. The lowest form of that sort was taken, which needn't be the lowest in the cell. Where hops were searched, it then settled, step by step, into any lower minimum that it reaches with its charge kept, either over less than 0.2 eV or, if that minimum is no hop away, by a way no higher than its lowest hop. The film wasn't annealed about it. At −1 it's the ion N³⁻ at the chosen O's site, or within 2.5 Å of it. At 0 that N has one hole, and at +1 it's bonded to a neighbouring O, wherever the two then lie. A lone N with two holes, or one that is bonded to several O, wasn't searched. A single hole counts as trapped if two atoms have at least 0.45 of its spin in r²SCAN, by Hirshfeld's moments. r²SCAN tends to spread a hole, and to distort the film too little about it. It may find none where a hybrid would, and the hybrids' single points may bind one too weakly. That, or a missed form, would make the correlation energy U too low. A formation energy has the Fermi level at the same method's conduction edge, counts N from ½N₂ and O from ½O₂ at rest, and has Kumagai and Oba's correction for a charge's images. A level (q/q′) is the Fermi level at which those charges' lowest forms tie. Unless they say otherwise, levels are counted from the same method's conduction edge in the perfect cell, with its atoms at rest, so a positive one is in the band. The valence edge is that cell's highest filled level, and a level under it means that the holes would rather be in the band. Two charges' forms may lie at different places, and what is calculated from both then includes the energy of that move. The edges are from a 2×2×2 mesh through Γ. Electrons that spread over more than a quarter of the atoms are the band's, and give no value. Atoms' charges and spins, lengths and harmonic wavenumbers are r²SCAN's, the last with all but the defect's own atoms held. A free energy adds the ideal gases, those atoms' modes and an O₂'s spin states, less the chosen O's three modes for each O of the film that those atoms include or replace, and no other change in the film's vibrations or edges. To see whether the glass itself had relaxed, each of r²SCAN's forms was undone and relaxed, which can miss a gain. A form one hop away wasn't, and may include one. It's the end of a hop that was recorded, and others may end lower. In, Ga and Zn count as bonded to O, F or N within 2.65, 2.35 and 2.5 Å, and to Cl within 0.35 more. Two anions are bonded within 2.1 Å, or 2.3 with Cl. A metal's count of O leaves out an added O₂. Its bond to O is broken or made if it passes that length by 0.15 Å on both sides. Coordinates are in Å from the middle of the defect's anions, or from the O that has most of a lone hole, as are a form's distances to the chosen site and to other forms. The film's change leaves out any atom that is added or taken out, with its bonds.", "film's_making": "The film is modelled by 7 cubic, periodic and stoichiometric cells of 150 atoms, with no surface and no hydrogen of their own. A learned potential cooled each from a melt, at 30 K/ps from 1,900 to 700 K, at no pressure. Most compositions were cooled more slowly, but those like this one then tend to crystallise. 1 more of this film's cells was dropped for beginning to crystallise. r²SCAN relaxed the cells to zero pressure, though a cube keeps a shear stress of about 1 GPa, and aged them: it put a vacancy (neutral, and +2) or a proton at each O, or a hydride beside each metal atom, relaxed, undid that and relaxed again, and kept any form that was over 0.04 eV lower with no O–O or metal–metal bond. A wider search can still find lower ones. A sputtered or ALD film isn't made so, and its structure may differ.", "known_errors": "At 30 sites of ten such defects in three compositions, r²SCAN's search was repeated with up to twice the starts and other random shakes. Of their 55 forms, 51 kept their energy within 0.05 eV. The other four differed by 0.3 to 0.5 eV (20 to 35% of r²SCAN's mean gap), two each way, so a search can miss a lower form. In cells four times as large, relaxed again in r²SCAN at the lower cutoff and with no new search, 55 formation energies moved by 0.13 eV, and 39 levels by 0.12 (root mean squares; both about 9% of that gap). Those of charged added O, of two holes and of two trapped electrons moved by up to 0.5. At the same structures, 16 r²SCAN levels differed in VASP by 0.04 eV, and 47 formation energies by 0.08 (root mean squares; 3 and 6% of that gap). From each method's conduction edge, 27 two-electron levels of added O, and of N, F or Cl in an O's place, lay on average 0.60 eV higher in r²SCAN than in the RPA with G₀W₀'s edge, and 0.42 higher in HSE06 (20 and 14% of G₀W₀'s gap). DD-PBE0's and HISS's differed from the RPA's by 2 and 4% of it (root mean squares).", "lab_check": "No energy or level of this defect in an amorphous film was compared with a measurement, so those and their trends with composition are unchecked. In crystals, the enthalpies of making Zn₃N₂, GaN and InN from their metals' oxides and N₂, with O₂ given off, were compared with measured ones, at 298 K and with r²SCAN's harmonic modes. HSE06's were 8% too low (0.39 eV for each N; a root mean square), which misses our bar of 0.2 eV, DD-PBE0's 8%, r²SCAN's 6% and HISS's 3%. HSE06's changes between metals were off by 22% of the measured changes, within our bar of 50%. In crystalline ZnO, the (0/−1) level's depth under the conduction edge was compared with a measured optical threshold. HSE06's was 45% too shallow (0.95 eV), which misses our bar of 0.3 eV, r²SCAN's 72%, DD-PBE0's 30% and HISS's 27%, though a threshold can overstate a level's depth. There HSE06 puts most of the neutral form's hole on N, as is observed. The level's change between oxides is unchecked. HSE06's gap of amorphous InGaZnO₄ is 21% under measured ones, and DD-PBE0's and HISS's are 8 to 9% over.", "cell": {"atoms": "Ga12 Zn60 O78", "side_Å": 12.34, "film's_density_g/cm³": 5.27}, "site": "cell 5, site 117 (Zn4), an O that was chosen at random, apart from its cell's others", "that_O_in_the_perfect_film": {"its_metals_(and_how_many_O_each_has)": "Zn at 1.90 Å (4 O), Zn at 1.95 Å (4 O), Zn at 1.99 Å (4 O), Zn at 2.06 Å (4 O)", "Bader_charge_e": -1.29, "electron's_potential_energy_over_the_mean_at_O_eV": -0.23, "atoms_within_3.5_Å_of_it_xyz": "O 0.00 0.00 0.00; Zn -0.26 0.55 1.80; Zn -0.17 -1.94 -0.02; Zn -0.62 1.13 -1.52; Zn 1.91 0.11 -0.78; O 1.34 1.47 -2.08; O 2.66 0.93 0.76; O -2.38 0.32 -1.72; Zn -3.02 0.60 0.30; O -1.31 -2.49 -1.54; Zn 1.72 2.61 0.98; O 2.63 -1.58 -1.16; O -2.24 1.28 2.04; O -0.13 -0.76 3.22; O -1.75 -2.46 1.36; O 0.91 -2.97 1.24; O 0.41 2.32 2.43"}, "cell's_gap_eV": {"r²SCAN": 1.3, "HSE06": 2.52, "DD-PBE0": 3.59, "HISS": 3.4, "HSE06, relaxed": 2.54}, "calculated_static_permittivity_in_the_correction": 11.1, "charges": [{"charge": "+1", "starting_structures": "33, of which 4 shared their charge with a band, or had no bond to hold it", "it_is": "N bonded to an O", "bonds": ["O–N at 1.527 Å"], "its_anions": [{"atom": "O", "its_metals_(and_how_many_O_each_has)": "Zn at 1.93 Å (4 O), Zn at 2.03 Å (4 O)", "Bader_charge_e": -0.89}, {"atom": "N", "its_metals_(and_how_many_O_each_has)": "Zn at 1.93 Å (3 O), Zn at 1.94 Å (3 O), Zn at 2.01 Å (3 O)", "Bader_charge_e": -0.88}], "from_the_chosen_site_Å": 0.95, "film's_change": {"furthest_move": "O by 1.27 Å", "move_over_0.5_Å": "2 O and 4 Zn", "bonds_broken": "3 Zn–O", "bonds_made": "4 Zn–O"}, "atoms_within_3.5_Å_xyz": "O -0.62 0.17 -0.41; N 0.62 -0.17 0.41; Zn 0.05 1.29 -1.83; Zn 0.65 -2.11 0.47; Zn 0.51 0.44 2.23; Zn -2.15 0.60 0.85; Zn 2.45 0.00 -0.40; O -0.49 -2.74 -1.07; O 2.08 1.41 -1.76; Zn -2.05 -2.46 0.32; O -1.44 1.23 2.62; Zn -1.24 -1.83 -2.50; O -0.95 -2.61 1.88; O -0.30 3.14 -1.24; O -3.30 -0.94 0.66", "its_own_atoms'_wavenumbers_cm⁻¹": [775, 613, 520, 482, 347, 249], "highest_filled_Kohn–Sham_level,_where_it's_over_the_valence_edge_and_lies_at_the_defect,_from_the_conduction_edge_eV": {"r²SCAN": -0.92, "HSE06": -2.02, "DD-PBE0": -3.08, "HISS": -2.89, "HSE06, relaxed": -1.92}, "formation_energy_eV": {"r²SCAN": 5.75, "HSE06": 6.02, "DD-PBE0": 6.55, "HISS": 6.7, "HSE06, relaxed": 6.02}, "of_which_the_images'_correction_in_r²SCAN_eV": 0.08, "to_add_for_a_free_energy_eV": {"against": "1 bar of N₂ and 0.2 bar of O₂"}}, {"charge": "0", "starting_structures": "8, of which 1 shared their charge with a band, or had no bond to hold it", "its_anions": [{"atom": "N", "its_metals_(and_how_many_O_each_has)": "Zn at 1.91 Å (3 O), Zn at 1.94 Å (3 O), Zn at 1.96 Å (3 O), Zn at 2.09 Å (3 O)", "Bader_charge_e": -1.22, "spin": 0.62}], "atoms_with_at_least_0.1_of_the_hole's_spin": [{"atom": "N", "its_metals_(and_how_many_O_each_has)": "Zn at 1.91 Å (3 O), Zn at 1.94 Å (3 O), Zn at 1.96 Å (3 O), Zn at 2.09 Å (3 O)", "Bader_charge_e": -1.22, "spin": 0.62, "is_the_defect's_own_atom": true}], "from_the_chosen_site_Å": 0.03, "film's_change": {"furthest_move": "Zn by 0.49 Å", "bonds_broken": "1 Zn–O"}, "atoms_within_3.5_Å_xyz": "N 0.00 0.00 0.00; Zn -0.33 0.52 1.81; Zn -0.12 -1.94 0.00; Zn -0.62 1.20 -1.42; Zn 1.89 0.08 -0.88; O 2.61 0.91 0.69; O -2.36 0.32 -1.67; O 1.36 1.49 -2.13; Zn -3.05 0.59 0.34; O -1.29 -2.51 -1.50; Zn 1.66 2.58 0.96; O -1.73 -2.47 1.40; O 2.66 -1.59 -1.20; O -2.26 1.28 2.08; O -0.13 -0.76 3.26; O 0.39 2.29 2.45; O 0.92 -3.01 1.27", "formation_energy_eV": {"r²SCAN": 4.39, "HSE06": 4.59, "DD-PBE0": 4.61, "HISS": 4.69, "HSE06, relaxed": 4.58}}, {"charge": "−1", "starting_structures": "25", "it_is": "a nitride ion", "its_anions": [{"atom": "N", "its_metals_(and_how_many_O_each_has)": "Zn at 1.88 Å (3 O), Zn at 1.92 Å (3 O), Zn at 1.94 Å (3 O), Zn at 2.03 Å (3 O)", "Bader_charge_e": -1.54}], "from_the_chosen_site_Å": 0.24, "film's_change": {"furthest_move": "Zn by 0.45 Å", "bonds_broken": "1 Zn–O"}, "atoms_within_3.5_Å_xyz": "N 0.00 0.00 0.00; Zn 0.00 0.50 1.81; Zn -0.05 -1.92 0.02; Zn -0.44 1.12 -1.52; Zn 1.90 -0.02 -0.71; Zn -2.51 0.50 0.22; O -2.21 0.27 -1.91; O 1.57 1.43 -2.11; O 2.90 0.87 0.70; O -2.02 1.27 2.09; O -1.12 -2.60 -1.55; Zn 1.92 2.52 0.92; O -1.58 -2.60 1.39; O 0.10 -0.81 3.25; O 0.66 2.30 2.44; O 1.11 -3.02 1.22; O -0.86 3.00 -1.56", "its_own_atoms'_wavenumbers_cm⁻¹": [675, 584, 375], "highest_filled_Kohn–Sham_level,_where_it's_over_the_valence_edge_and_lies_at_the_defect,_from_the_conduction_edge_eV": {"r²SCAN": -0.76, "HSE06": -1.77, "DD-PBE0": -2.8, "HISS": -2.51, "HSE06, relaxed": -1.82}, "formation_energy_eV": {"r²SCAN": 3.79, "HSE06": 3.52, "DD-PBE0": 3.11, "HISS": 3.36, "HSE06, relaxed": 3.51}, "of_which_the_images'_correction_in_r²SCAN_eV": 0.15, "to_add_for_a_free_energy_eV": {"against": "1 bar of N₂ and 0.2 bar of O₂"}}], "between_the_charges'_forms_in_r²SCAN_Å": {"+1 and 0": 0.9, "+1 and −1": 0.8, "0 and −1": 0.2}, "levels_from_the_conduction_edge_eV": {"(+1/−1)": {"r²SCAN": -0.98, "HSE06": -1.25, "DD-PBE0": -1.72, "HISS": -1.67, "HSE06, relaxed": -1.25}, "(+1/0)": {"r²SCAN": -1.37, "HSE06": -1.44, "DD-PBE0": -1.94, "HISS": -2.01, "HSE06, relaxed": -1.44}, "(0/−1)": {"r²SCAN": -0.6, "HSE06": -1.06, "DD-PBE0": -1.5, "HISS": -1.33, "HSE06, relaxed": -1.07}}, "those_levels_over_the_valence_edge_eV": {"(+1/−1)": {"r²SCAN": 0.32, "HSE06": 1.27, "DD-PBE0": 1.87, "HISS": 1.73, "HSE06, relaxed": 1.29}, "(+1/0)": {"r²SCAN": -0.07, "HSE06": 1.08, "DD-PBE0": 1.65, "HISS": 1.39, "HSE06, relaxed": 1.1}, "(0/−1)": {"r²SCAN": 0.7, "HSE06": 1.46, "DD-PBE0": 2.09, "HISS": 2.07, "HSE06, relaxed": 1.47}}, "correlation_energy_U,_the_second_electron's_level_less_the_first's_eV": {"r²SCAN": 0.77, "HSE06": 0.38, "DD-PBE0": 0.44, "HISS": 0.68, "HSE06, relaxed": 0.37}, "stablest_of_these_charges_at_the_conduction_edge,_before_any_hop": {"r²SCAN": "−1", "HSE06": "−1", "DD-PBE0": "−1", "HISS": "−1", "HSE06, relaxed": "−1"}, "those_methods_agree_on_it": true, "formation_energy_of_this_site's_bare_vacancy,_before_any_settling_elsewhere,_by_charge_eV": {"+2": {"r²SCAN": 3.86, "HSE06": 4.27, "DD-PBE0": 5.29, "HISS": 5.53, "HSE06, relaxed": 4.27}, "0": {"r²SCAN": 3.8, "HSE06": 3.65, "DD-PBE0": 3.75, "HISS": 4.13, "HSE06, relaxed": 3.63}}, "energy_of_filling_it_from_½N₂,_with_electrons_at_the_conduction_edge_eV": {"from charge 0 to −1": {"r²SCAN": -0.02, "HSE06": -0.12, "DD-PBE0": -0.64, "HISS": -0.77, "HSE06, relaxed": -0.13}, "from charge +2 to −1": {"r²SCAN": -0.07, "HSE06": -0.74, "DD-PBE0": -2.18, "HISS": -2.16, "HSE06, relaxed": -0.76}}, "notes": ["In r²SCAN the level (+1/0) is under the valence edge, so that charge's holes would rather be in the band."], "note_on_the_runs": "A run of rough relaxations has up to four, with the time of all and the steps of the longest.", "run_times": ["rough r²SCAN relaxations of a search, in our DFT code, 34 runs (150 atoms): 62 to 1,999 s each on 4 vCPUs (AMD EPYC, Intel Xeon).", "relaxations with a learned potential, and not DFT, 2 runs (150 atoms): 3 to 5 s each on one shared H100.", "r²SCAN relaxation and single point, in our DFT code, 4 runs (150 atoms): 182 to 243 s each on 8 vCPUs (AMD EPYC, Intel Xeon).", "single points in HSE06, DD-PBE0, HISS, with the search for lower states, in our DFT code, 3 runs (150 atoms): 35 to 83 s each on one H100.", "HSE06 relaxation and single point, in our DFT code, 3 runs (150 atoms): 19 to 39 s each on one H100.", "r²SCAN force constants by finite differences, in our DFT code, 3 runs (150 atoms): 154 to 746 s each on 8 vCPUs (AMD EPYC, Intel Xeon).", "the molecule N₂ in each method, with its modes, in our DFT code (2 atoms): 271 s on 8 vCPUs (AMD EPYC 9755).", "the molecule O₂ in each method, in our DFT code (2 atoms): 270 s on 8 vCPUs (AMD EPYC).", "single points in HSE06, DD-PBE0, HISS, with the search for lower states, in our DFT code (150 atoms): 496 s on 16 vCPUs (AMD EPYC).", "HSE06 relaxation and single point, in our DFT code (150 atoms): 290 s on 16 vCPUs (AMD EPYC).", "single points in r²SCAN, HSE06, DD-PBE0, HISS, with the search for lower states, in our DFT code (150 atoms): 4,962 s on 16 vCPUs (Intel Xeon).", "single points in HSE06, with the search for lower states, in our DFT code (150 atoms): 33 s on one H100."]}